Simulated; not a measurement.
{"formula": "PaCl5", "space_group": "C2/c", "property": "surface energy and band edges", "of": {"face": "(0 1 0)", "termination": "Cl, with 2 Cl at 1.84 Å beneath it as cut"}, "method": {"name": "r²SCAN+rVV10 on a slab, with HSE06 for the band edges that are marked so", "program": "dft", "known_error": "In our tests on ten faces, ionisation energies were on average 0.4 eV off in HSE06 and 0.8 in r²SCAN, and up to 1.1 and 1.7 too low (MgO), and seven faces' affinities 0.3 and 0.4 eV off on average, and up to 0.9 and 1.2; the surface energy is untested."}, "notes": ["Layers, chains or molecules can stay where the learned potential left them, with forces under the limit, so the outer atoms' moves are unsure.", "The cut isn't flat, but goes round some atoms.", "The cut breaks no bond between nearest neighbours.", "The slab is bare and stoichiometric. A learned potential (PET-OMat) chose its cut and starting positions, from which r²SCAN+rVV10 relaxed it, with its middle held. A reconstruction may have been missed.", "The remaining notes are on the crystal's structure and ground state.", "Few compounds of Pa have been made, so a missing competing phase is likelier than usual.", "Where empty 5f levels set the gap, that in r²SCAN+rVV10 can be far narrower than a hybrid functional's, and we haven't tested it against measurement.", "With spin–orbit coupling a gap in r²SCAN+rVV10 is usually too narrow, so it needn't be nearer the real one than the gap without."], "values": {"surface_energy_J_per_m2": 0.1, "ionisation_energy_eV": 8.39, "electron_affinity_eV": 5.74, "ionisation_energy_hse06_eV": 8.96, "electron_affinity_hse06_eV": 5.13, "gap_at_face_eV": 2.65, "tensile_surface_stress_averaged_over_directions_N_per_m": -0.1, "outer_atoms_move_out_from_slab_middle_A": {"Cl": 0.01}}, "structure": {"cell": {"a": 7.883, "b": 11.307, "c": 8.41, "beta": 106.9}, "sites": [["Pa", "4e", 0, 0.0727, 0.25], ["Cl", "4e", 0, 0.2939, 0.25], ["Cl", "8f", 0.0097, 0.131, 0.9374], ["Cl", "8f", 0.1717, 0.4326, 0.6573]], "relaxed_in": "r²SCAN+rVV10", "starting_structure": "a measured one from the Crystallography Open Database", "slab": {"atoms": 36, "thickness_A": 17.0, "surface_cell": {"a": 8.41, "b": 7.88, "gamma": 73.1}}}, "ground_state": {"method": "r²SCAN+rVV10", "program": "dft", "energy_above_hull_meV_per_atom": 0, "magnetic_order": "none"}, "notes_on_the_results": {"notes": ["The values leave out spin–orbit coupling, which takes the crystal's gap from 2.65 to 2.40 eV, and can move both band edges."]}, "run_times": {"this_property": ["The learned potential PET-OMat, first guess at the structure, which DFT may not use (12 atoms): 16 s on 4 vCPUs (Intel Xeon).", "The learned potential PET-OMat, screening and relaxations of candidate slabs, 3 runs (at most 128 atoms): from 40 s (1 face) to 3.7 min (13 faces) on 16 vCPUs (Intel Xeon), summing to 5.1 min.", "r²SCAN+rVV10 relaxation in a fixed cell, 6 runs (cell with vacuum): from 22 s (24 atoms, 6 k-points, 6 steps) to 51 s (36 atoms, 6 k-points, 5 steps) on 16 vCPUs (Intel Xeon), summing to 3.5 min.", "r²SCAN+rVV10 single point, 6 runs (9 k-points, cell with vacuum): from 13 s (24 atoms) to 29 s (36 atoms) on 16 vCPUs (Intel Xeon), summing to 2.2 min.", "r²SCAN+rVV10 single point, 6 runs: from 12 s (12 atoms, 3×3×3 k-mesh) to 29 s (24 atoms, 4 k-points, cell with vacuum) on 4 vCPUs (Intel Xeon), summing to 2.1 min.", "r²SCAN+rVV10 single point with band energies, 3 runs (36 atoms, 9 k-points, bands at 20 k-points, cell with vacuum): 52 to 77 s each on 16 vCPUs (Intel Xeon), summing to 3.1 min.", "r²SCAN+rVV10 single point with band energies, 2 runs (12 atoms, bands at 1 k-point): 10 s (3×3×3 k-mesh) and 11 s (24 k-points) on 4 vCPUs (Intel Xeon).", "HSE06 single point with band energies (12 atoms, 24 k-points, bands at 3 k-points): 88 s on 16 vCPUs (Intel Xeon).", "HSE06 single point, 3 runs (24 atoms, 4 k-points, cell with vacuum): 8.2 to 18 min each on 16 vCPUs (Intel Xeon), summing to 35 min.", "Together these used 14 vCPU-hours.", "These runs were for 3 cuts of its faces together."]}}